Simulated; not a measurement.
{"formula": "AuRhCl4", "space_group": "C2/c", "property": "refractive index and optical absorption", "method": {"name": "r²SCAN+rVV10 by independent particles, moved to HSE06's gap, without excitons, local fields, phonons or spin–orbit coupling", "program": "dft", "known_error": "In our tests on 54 crystals with direct gaps over 1.2 eV, it missed the refractive index measured below the gap by 3% on average, while Abbe numbers were about a quarter too high, and absorption near the edge was often only half the measured."}, "notes": ["Local fields would lower the index and the absorption most for light polarised perpendicular to its layers. In our tests on four layered semiconductors, that index less the one within the layers was 0.2 to 0.6 too high, so a large birefringence may be half the real one, and a small one many times too small or of the wrong sign. If p, d or f levels of Au form a band edge, spin–orbit coupling mixes them, which can brighten a weak or forbidden transition, though not one that parity forbids.", "If this gap lies between the filled and the empty d levels of Rh, excitations within that shell can absorb light far below it.", "The onsets share the error of HSE06's gap. In our tests on 13 compounds of Ru, Rh or Os without moments, to which it gave under 2.3 eV, HSE06's gap was always wider than the measured one, by 0.35 eV on average.", "Coordinates of k are in the reciprocal axes of the conventional cell.", "The remaining notes are on the crystal's structure and ground state.", "In our tests on compounds of Rh, Ir, Pd, Pt or Au with oxygen or a halogen, the gap in r²SCAN+rVV10 was typically 30 to 50% narrower than HSE06's, which may itself be too wide."], "caution": "Some of these results are doubtful; see the notes after them.", "structure": {"cell": {"a": 6.615, "b": 16.237, "c": 5.986, "beta": 89.98}, "sites": [["Au", "4e", 0, 0.1559, 0.25], ["Rh", "4e", 0, 0.5526, 0.25], ["Cl", "8f", 0.2006, 0.4517, 0.0728], ["Cl", "8f", 0.1927, 0.3434, 0.5821]], "relaxed_in": "r²SCAN+rVV10", "starting_structure": "a calculated one from the Alexandria database"}, "values": {"refractive_index_at_long_wavelengths": 2.14, "electronic_permittivity": 4.56, "refractive_index_at_589_nm": 2.27, "refractive_index_at_589_nm_by_polarisation": {"at 22° from c": 2.22, "along b": 2.22, "at 22° from a": 2.38}, "birefringence_at_long_wavelengths": 0.131, "birefringence_at_589_nm": 0.167, "abbe_number": 9.7, "onset_of_direct_absorption_at_1_per_μm_eV": 3.25, "onset_above_band_gap_eV": 0.11, "onset_of_direct_absorption_at_10_per_μm_eV": 3.32, "direct_absorption_at_589_nm_per_μm": 0, "efficiency_of_an_ideal_solar_cell_0.5_μm_thick_by_direct_absorption_percent": 2.4}, "ground_state": {"method": "r²SCAN+rVV10", "program": "dft", "energy_above_hull_meV_per_atom": 70, "magnetic_order": "none"}, "notes_on_the_results": {"notes": ["Every transition is moved up by 1.20 eV, which makes the least direct gap 3.25 eV, as in HSE06. The band gap in HSE06 is 3.14 eV, and without phonons nothing is absorbed between the two.", "The transition across r²SCAN+rVV10's least direct gap, at a point near k = (0.15, 0.6, −0.34), is weak: its Kane energy 2|p|²/m is 0.02 eV, as a mean over polarisations. The first transition at that point whose mean Kane energy is 1 eV or more lies 2.89 eV higher. But absorption is strong just above that gap, so the transition across the least direct gap doesn't describe the edge.", "The polarisations' onsets lie close together: their spread, from where one reaches 1 per μm to where all do, is 0.01 eV.", "Up to 10 eV, the mean ε₂, smoothed by 0.1 eV, has peaks of 7.1 at 3.9 eV, 3.6 at 5.4 eV and 4.4 at 8.0 eV.", "Sunlight (AM1.5G) offers 1.2 mA/cm² above the band gap of 3.14 eV, of which a film 500 nm thick on a mirror, with no reflection at its front, absorbs 0.9 by direct transitions. With only the radiative loss of a perfect absorber with that gap, a film's efficiency would be 2.4%.", "Spin–orbit coupling, which is left out, narrows the least direct gap by 0.16 eV, and may move the onsets by as much."]}, "run_times": {"this_property": ["HSE06 single point with band energies (12 atoms, 32 k-points, bands at 8 k-points): 12 s on 16 vCPUs (AMD EPYC).", "r²SCAN+rVV10 single point with independent-particle optics (12 atoms, 60 k-points, 132 bands, k·p interpolation between the k-points): 79 s on 4 vCPUs (Intel Xeon).", "r²SCAN+rVV10 single point with independent-particle optics (12 atoms, 60 k-points, 1 k-point for the optics, 32 empty bands): 51 s on 4 vCPUs (Intel Xeon).", "Together these used 12 vCPU-minutes."]}}